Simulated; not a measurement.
{"formula": "GeSb", "space_group": "R-3m", "property": "relaxed structure and formation energy", "method": {"name": "r²SCAN+rVV10", "program": "dft", "known_error": "On layered crystals in our tests, it missed measured formation enthalpies by 0.08 eV per atom and volumes by 1.9% on average. Its competing phases and elements may have used any of our builds. Put on one zero, their energies agreed within 0.13 meV per atom in nine of ten, but about one magnetic run in fifty ended in another state."}, "notes": ["A learned potential took the relaxation's first steps, and DFT finished it. No distortion of lower symmetry was looked for, except any that an order of spins or orbitals brings, so the crystal may be unstable against one.", "The values with spin–orbit coupling rest on a further run, with no atom moved. All the others leave it out.", "The hull is built from a list of measured and predicted phases of these elements, in the same method. Most of those were relaxed by a learned potential and then loosely by DFT, which in a few left the potential's cell as it was.", "The states at the Fermi level are averaged over about 0.1 eV."], "values": {"formation_energy_eV_per_atom": 0.099, "energy_above_hull_meV_per_atom": 99, "cohesive_energy_eV_per_atom": 3.33, "band_gap_eV": 0.0, "states_at_fermi_level_per_eV_per_atom": 0.09, "unenhanced_sommerfeld_coefficient_mJ_per_K2_per_mol_of_atoms": 0.22, "density_g_per_cm3": 5.53, "volume_Å3_per_atom": 29.17, "magnetic_order": "none", "formation_energy_with_spin_orbit_eV_per_atom": 0.101, "band_gap_with_spin_orbit_eV": 0.0, "states_at_fermi_level_with_spin_orbit_per_eV_per_atom": 0.09, "dimensions_of_bonding": 2, "is_polar": false, "nearest_neighbours_Å": {"Ge–Ge": 2.44, "Ge–Sb": 2.66}, "neighbours": {"Ge": "1 Ge at 2.44 Å and 3 Sb at 2.66 Å", "Sb": "3 Ge at 2.66 Å [trigonal pyramid]"}, "shortest_distances_of_other_pairs_Å": {"Sb–Sb": 3.97}, "lowest_mixture_of_other_formulas": [{"formula": "Ge", "share_of_atoms": 0.5}, {"formula": "Sb", "share_of_atoms": 0.5}], "energy_above_that_mixture_meV_per_atom": 99}, "structure": {"cell": {"a": 4.081, "c": 24.27}, "sites": [["Ge", "6c", 0, 0, 0.0502], ["Sb", "6c", 0, 0, 0.2326]], "relaxed_in": "r²SCAN+rVV10", "before_relaxation": {"source": "a calculated one from the Alexandria database", "space_group": "R-3m", "cell": {"a": 4.148, "c": 24.291}, "sites": [["Ge", "6c", 0, 0, 0.0513], ["Sb", "6c", 0, 0, 0.2308]]}}, "notes_on_the_results": {"notes": ["The strongest bonds, judged by their lengths, form layers, and the shortest contact between those is Sb–Sb at 3.97 Å.", "The formation energy is relative to diamond Ge and rhombohedral Sb.", "Another structure of this formula, one built by analogy with a form of GeAs, in space group C2/m, lies 46 meV per atom below the crystal. That structure has a formation energy of 0.053 eV per atom and 28.1 Å³ per atom, and is listed with 12 atoms in its primitive cell. On its own mesh of k-points, that structure's gap is 0.4 eV in r²SCAN+rVV10 (a full calculation, which looks between those k-points, may find it up to 1 eV narrower, or closed).", "No moments survive from a start with parallel spins.", "Its electrons could fill whole bands, but these overlap the next by at least 0.72 eV."]}, "run_times": {"relaxation_and_ground_state": ["The learned potential PET-MAD, first guess at the structure, which DFT may not use (4 atoms): 11 s on 4 vCPUs (AMD EPYC).", "r²SCAN+rVV10 single point, 3 runs (4 atoms): from 6 s (338 k-points, light settings) to 9 s (338 k-points, spin-polarised, light settings) on 4 vCPUs (Intel Xeon), summing to 23 s.", "r²SCAN+rVV10 relaxation, 2 runs (4 atoms): 12 s (196 k-points, 8 steps) and 13 s (392 k-points, 7 steps) on 4 vCPUs (Intel Xeon).", "r²SCAN+rVV10 relaxation (4 atoms, 2,048 k-points, 6 steps): 10 s on 16 vCPUs (AMD EPYC).", "r²SCAN+rVV10 single point with band energies, 3 runs (4 atoms, 400 k-points): from 6 s (bands at 11 k-points) to 16 s (bands at 213 k-points) on 4 vCPUs (Intel Xeon), summing to 30 s.", "r²SCAN+rVV10 single point with band energies (4 atoms, 400 k-points, bands at 611 k-points): 4 s on 16 vCPUs (AMD EPYC).", "r²SCAN+rVV10 single point with density of states (4 atoms, 1,372 k-points): 26 s on 16 vCPUs (Intel Xeon).", "r²SCAN+rVV10+SOC single point with density of states (4 atoms, 1,372 k-points): 10 s on 16 vCPUs (AMD EPYC).", "Together these used 19 vCPU-minutes."]}}